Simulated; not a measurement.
{"formula": "Tl2BaCeCl8", "space_group": "Pmmm", "property": "refractive index and optical absorption", "method": {"name": "r²SCAN+rVV10 by independent particles, moved to HSE06's gap, without excitons, local fields, phonons or spin–orbit coupling", "program": "dft", "known_error": "In our tests on 54 crystals with direct gaps over 1.2 eV, it missed the refractive index measured below the gap by 3% on average, while Abbe numbers were about a quarter too high, and absorption near the edge was often only half the measured."}, "notes": ["The onsets share the error of HSE06's gap. In our three tests on gaps that end in an empty f level, HSE06 without spin–orbit coupling lay 0 to 1.1 eV above the measured optical gap.", "In our tests on five halides of Tl or Pb, HSE06's gap with the coupling was 0.4 to 1.0 eV narrower than the measured one.", "Coordinates of k are in the reciprocal axes of the conventional cell.", "The remaining notes are on the crystal's structure and ground state.", "With spin–orbit coupling a gap in r²SCAN+rVV10 is usually too narrow, so it needn't be nearer the real one than the gap without."], "caution": "Some of these results are doubtful; see the notes after them.", "structure": {"cell": {"a": 4.906, "b": 7.438, "c": 9.854}, "sites": [["Tl", "2q", 0, 0, 0.2503], ["Ba", "1f", 0.5, 0.5, 0], ["Ce", "1h", 0.5, 0.5, 0.5], ["Cl", "2m", 0, 0.2488, 0], ["Cl", "2n", 0, 0.2942, 0.5], ["Cl", "4v", 0.5, 0.2769, 0.2809]], "relaxed_in": "r²SCAN+rVV10", "starting_structure": "a calculated one from the Alexandria database"}, "values": {"refractive_index_at_long_wavelengths": 2.23, "electronic_permittivity": 4.99, "refractive_index_at_589_nm": 1.9, "refractive_index_at_589_nm_by_polarisation": {"along a": 2.07, "along b": 1.66, "along c": 1.96}, "birefringence_at_long_wavelengths": 0.162, "birefringence_at_589_nm": 0.405, "abbe_number": null, "onset_of_direct_absorption_at_1_per_μm_eV": 1.12, "onset_above_band_gap_eV": 0.04, "onset_of_direct_absorption_at_10_per_μm_eV": 1.32, "direct_absorption_at_589_nm_per_μm": 6.7, "efficiency_of_an_ideal_solar_cell_0.5_μm_thick_by_direct_absorption_percent": 31.8}, "ground_state": {"method": "r²SCAN+rVV10", "program": "dft", "energy_above_hull_meV_per_atom": 62, "magnetic_order": "none"}, "notes_on_the_results": {"notes": ["Every transition is moved up by 0.60 eV, which makes the least direct gap 1.12 eV, as in HSE06. The band gap in HSE06 is 1.09 eV, and without phonons nothing is absorbed between the two.", "The transition across r²SCAN+rVV10's least direct gap, at the zone-boundary point k = (0.5, 0.5, 0), is weak: its Kane energy 2|p|²/m is 0.04 eV, as a mean over polarisations (0.11 along a, 0.02 along b and 0.00 along c). That is summed over the 2 transitions within about 0.03 eV of the lowest. No transition at that point up to 3.0 eV higher has a mean Kane energy of 1 eV.", "The polarisations' onsets lie close together: their spread, from where one reaches 1 per μm to where all do, is 0.04 eV.", "Up to 8 eV, the mean ε₂, smoothed by 0.1 eV, has peaks of 3.5 at 1.4 eV, 1.8 at 2.5 eV, 1.6 at 4.8 eV and 5.4 at 7.1 eV.", "Light of 589 nm lies above the direct gap, so the index there is the real part of a complex one, which we haven't tested and which can change fast with the wavelength. The mean index rises by 0.0054 from 656 to 486 nm, for an Abbe number of 169.1, which doesn't count, since the crystal absorbs at or near those wavelengths.", "Sunlight (AM1.5G) offers 44.4 mA/cm² above the band gap of 1.09 eV, of which a film 500 nm thick on a mirror, with no reflection at its front, absorbs 43.4. With only the radiative loss of a perfect absorber with that gap, a film's efficiency would be 31.8%. That is as uncertain as the absorption near the edge.", "The shift exceeds the gap that it corrects, so the strength of the absorption near the edge is uncertain. If p, d or f levels of Tl form a band edge, spin–orbit coupling mixes them, which can brighten a weak or forbidden transition, though not one that parity forbids. r²SCAN+rVV10 misplaces the f levels of Ce, so the transitions from or to them are unreliable.", "Spin–orbit coupling, which is left out, narrows the least direct gap by 0.12 eV, and may move the onsets by as much.", "The remaining notes are on the crystal's structure and ground state.", "The crystal's relaxation began in space group P2/m with 12 atoms in the primitive cell, and ended within 0.03 Å of the higher symmetry of space group Pmmm.", "In r²SCAN+rVV10, a gap as narrow as this crystal's is often half the real one, or less."]}, "run_times": {"this_property": ["HSE06 single point with band energies (12 atoms, 54 k-points, bands at 6 k-points): 81 s on 32 vCPUs (AMD EPYC).", "r²SCAN+rVV10 single point with independent-particle optics (12 atoms, 96 k-points, 48-point k-mesh for the optics, 133 bands, k·p interpolation between the k-points): 19 s on 16 vCPUs (AMD EPYC).", "r²SCAN+rVV10 single point with independent-particle optics (12 atoms, 96 k-points, 1 k-point for the optics, 37 empty bands): 23 s on 16 vCPUs (Intel Xeon).", "Together these used 54 vCPU-minutes."]}}